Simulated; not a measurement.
{"series": "Ions by the loss of OH from Zr(OH)X2, in the gas", "what_changes": "the ligand X", "about": "These values are gathered from the members' own records, and the series may have further members that aren't given here. A pair of members is compared in the methods that have both. The methods disagree on it if two put it in opposite orders, each by more than any stated margin, and it's otherwise too close to tell if one is within that margin. Signs are counted likewise. A percentage is null where the mean size is within the margin. Agreement between methods doesn't show that they're right.", "quantities": [{"quantity": "the threshold at 0 K of dissociative attachment, with the electron on what is lost, in eV", "methods_and_checks": ["A threshold is the least energy that an electron has to bring for the parts at rest, with no barrier or resonance calculated, and a negative one means that the step gives out energy. Single points in PySCF, in a triple-zeta basis with diffuse functions (quadruple zeta for CCSD(T)), on ωB97X-D3(BJ) structures, with a shared spin–orbit shift and, unless the value is vertical, zero-point energy. A member may never have been made. Each ion has the lowest form that any start reached. Other isomers weren't searched for, and may lie lower. Thresholds of attachment aren't checked against measurements."], "members": [{"member": "e⁻ + ZrF2(OH) → ZrF2 + OH⁻ (X = F)", "note": "The singlet of ZrF2 lies too close to its triplet to be sure of its spin.", "ωB97M-V": 4.05, "PBE0-D3(BJ)": 4.02, "r²SCAN-D4": 4.01, "B2GP-PLYP-D3(BJ)": 4.05, "CCSD(T)": 4.04}, {"member": "e⁻ + ZrCl2(OH) → ZrCl2 + OH⁻ (X = Cl)", "ωB97M-V": 4.0, "PBE0-D3(BJ)": 3.97, "r²SCAN-D4": 3.98, "B2GP-PLYP-D3(BJ)": 3.98, "CCSD(T)": 4.0}, {"member": "e⁻ + Zr(NMe2)2(OH) → Zr(NMe2)2 + OH⁻ (X = NMe2, dimethylamido)", "note": "The methods disagree on the spin of Zr(NMe2)2: the triplet is lower in r²SCAN-D4, by up to 0.03 eV. The relaxed Zr(NMe2)2 is taken as the singlet in every method. In ωB97M-V, Zr(NMe2)2 is a mixture of spins (⟨S²⟩ is 0.52, against 0.00 for a pure singlet), and no energy is corrected for that.", "ωB97M-V": 3.89, "PBE0-D3(BJ)": 3.92, "r²SCAN-D4": 3.9, "B2GP-PLYP-D3(BJ)": 3.94}], "agreement": {"margin": 0.05, "all methods": {"on_each_member's_sign": {"agree": 3, "disagree": 0}, "on_each_pair's_order": {"agree": 1, "disagree": 0, "too_close_to_tell": 2}}, "PBE0-D3(BJ) against ωB97M-V": {"on_each_member's_sign": {"agree": 3, "disagree": 0}, "on_each_pair's_order": {"agree": 1, "disagree": 0, "too_close_to_tell": 2}, "mean_difference": -0.01, "mean_absolute_difference_as_percent_of_the_mean_size": 0.8, "mean_absolute_difference_in_changes_between_members_as_percent_of_their_mean_size": 37.5}, "r²SCAN-D4 against ωB97M-V": {"on_each_member's_sign": {"agree": 3, "disagree": 0}, "on_each_pair's_order": {"agree": 2, "disagree": 0, "too_close_to_tell": 1}, "mean_difference": -0.0167, "mean_absolute_difference_as_percent_of_the_mean_size": 0.6, "mean_absolute_difference_in_changes_between_members_as_percent_of_their_mean_size": 31.2}, "B2GP-PLYP-D3(BJ) against ωB97M-V": {"on_each_member's_sign": {"agree": 3, "disagree": 0}, "on_each_pair's_order": {"agree": 1, "disagree": 0, "too_close_to_tell": 2}, "mean_difference": 0.01, "mean_absolute_difference_as_percent_of_the_mean_size": 0.6, "mean_absolute_difference_in_changes_between_members_as_percent_of_their_mean_size": 43.7}, "CCSD(T) against ωB97M-V": {"on_each_member's_sign": {"agree": 2, "disagree": 0}, "on_each_pair's_order": {"agree": 0, "disagree": 0, "too_close_to_tell": 1}, "mean_difference": -0.005, "mean_absolute_difference_as_percent_of_the_mean_size": 0.1, "mean_absolute_difference_in_changes_between_members_as_percent_of_their_mean_size": null}}}, {"quantity": "the threshold at 0 K of dissociative ionisation, in eV", "methods_and_checks": ["A threshold is the least energy that an electron has to bring for the parts at rest, with no barrier or resonance calculated, and a negative one means that the step gives out energy. Single points in PySCF, in a triple-zeta basis with diffuse functions (quadruple zeta for CCSD(T)), on ωB97X-D3(BJ) structures, with a shared spin–orbit shift and, unless the value is vertical, zero-point energy. A member may never have been made. Each ion has the lowest form that any start reached. Other isomers weren't searched for, and may lie lower. The check that follows covers only the members that are marked as within it. On 16 measured thresholds of dissociative ionisation (of halomethanes, three hydrides and three carbonyls), ωB97M-V is off by a mean of 0.25 eV (2.1%), which passes the limit of 3% that was set beforehand, as do its trends."], "members": [{"member": "e⁻ + ZrCl2(OH) → ZrCl2⁺ + OH + 2 e⁻ (X = Cl)", "ωB97M-V": 12.9, "PBE0-D3(BJ)": 12.77, "r²SCAN-D4": 12.79, "B2GP-PLYP-D3(BJ)": 12.95, "CCSD(T)": 13.03}, {"member": "e⁻ + Zr(NMe2)2(OH) → Zr(NMe2)2⁺ + OH + 2 e⁻ (X = NMe2, dimethylamido)", "ωB97M-V": 11.08, "PBE0-D3(BJ)": 10.9, "r²SCAN-D4": 10.94, "B2GP-PLYP-D3(BJ)": 11.01}], "agreement": {"margin": 0.05, "all methods": {"on_each_member's_sign": {"agree": 2, "disagree": 0}, "on_each_pair's_order": {"agree": 1, "disagree": 0}}, "PBE0-D3(BJ) against ωB97M-V": {"on_each_member's_sign": {"agree": 2, "disagree": 0}, "on_each_pair's_order": {"agree": 1, "disagree": 0}, "mean_difference": -0.155, "mean_absolute_difference_as_percent_of_the_mean_size": 1.3, "mean_absolute_difference_in_changes_between_members_as_percent_of_their_mean_size": 2.7}, "r²SCAN-D4 against ωB97M-V": {"on_each_member's_sign": {"agree": 2, "disagree": 0}, "on_each_pair's_order": {"agree": 1, "disagree": 0}, "mean_difference": -0.125, "mean_absolute_difference_as_percent_of_the_mean_size": 1.0, "mean_absolute_difference_in_changes_between_members_as_percent_of_their_mean_size": 1.6}, "B2GP-PLYP-D3(BJ) against ωB97M-V": {"on_each_member's_sign": {"agree": 2, "disagree": 0}, "on_each_pair's_order": {"agree": 1, "disagree": 0}, "mean_difference": -0.01, "mean_absolute_difference_as_percent_of_the_mean_size": 0.5, "mean_absolute_difference_in_changes_between_members_as_percent_of_their_mean_size": 6.6}}}, {"quantity": "the threshold at 0 K of dissociative attachment, with the electron on what remains, in eV", "methods_and_checks": ["A threshold is the least energy that an electron has to bring for the parts at rest, with no barrier or resonance calculated, and a negative one means that the step gives out energy. Single points in PySCF, in a triple-zeta basis with diffuse functions (quadruple zeta for CCSD(T)), on ωB97X-D3(BJ) structures, with a shared spin–orbit shift and, unless the value is vertical, zero-point energy. A member may never have been made. Each ion has the lowest form that any start reached. Other isomers weren't searched for, and may lie lower. Thresholds of attachment aren't checked against measurements."], "members": [{"member": "e⁻ + ZrCl2(OH) → ZrCl2⁻ + OH (X = Cl)", "ωB97M-V": 4.15, "PBE0-D3(BJ)": 4.28, "r²SCAN-D4": 4.26, "B2GP-PLYP-D3(BJ)": 4.25, "CCSD(T)": 4.19}, {"member": "e⁻ + Zr(NMe2)2(OH) → Zr(NMe2)2⁻ + OH (X = NMe2, dimethylamido)", "note": "In the reference determinant of B2GP-PLYP-D3(BJ), Zr(NMe2)2⁻ is a mixture of spins (⟨S²⟩ is 0.98, against 0.75 for a pure doublet), which makes B2GP-PLYP-D3(BJ) less sure.", "ωB97M-V": 5.24, "PBE0-D3(BJ)": 5.18, "r²SCAN-D4": 5.2, "B2GP-PLYP-D3(BJ)": 5.35}], "agreement": {"margin": 0.05, "all methods": {"on_each_member's_sign": {"agree": 2, "disagree": 0}, "on_each_pair's_order": {"agree": 1, "disagree": 0}}, "PBE0-D3(BJ) against ωB97M-V": {"on_each_member's_sign": {"agree": 2, "disagree": 0}, "on_each_pair's_order": {"agree": 1, "disagree": 0}, "mean_difference": 0.035, "mean_absolute_difference_as_percent_of_the_mean_size": 2.0, "mean_absolute_difference_in_changes_between_members_as_percent_of_their_mean_size": 17.4}, "r²SCAN-D4 against ωB97M-V": {"on_each_member's_sign": {"agree": 2, "disagree": 0}, "on_each_pair's_order": {"agree": 1, "disagree": 0}, "mean_difference": 0.035, "mean_absolute_difference_as_percent_of_the_mean_size": 1.6, "mean_absolute_difference_in_changes_between_members_as_percent_of_their_mean_size": 13.8}, "B2GP-PLYP-D3(BJ) against ωB97M-V": {"on_each_member's_sign": {"agree": 2, "disagree": 0}, "on_each_pair's_order": {"agree": 1, "disagree": 0}, "mean_difference": 0.105, "mean_absolute_difference_as_percent_of_the_mean_size": 2.2, "mean_absolute_difference_in_changes_between_members_as_percent_of_their_mean_size": 0.9}}}]}